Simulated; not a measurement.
{"property": "adsorption energy", "adsorbate": "ZnMe2", "adsorbate_name": "dimethylzinc", "adsorbate_formula": "C2H6Zn", "surface": "bare amorphous InGaZnO₄", "series": ["Adsorption of compounds of Zn on bare amorphous InGaZnO₄, changing the ligands"], "definition": "The energy of the slab with one adsorbate, less those of the relaxed clean slab and the free adsorbate, so that a negative one means binding. It has no zero-point, thermal or spin–orbit term.", "method": "Plane-wave PAW DFT, with a dipole correction and Gaussian smearing of 0.01 eV, extrapolated to none. r²SCAN+rVV10 relaxed the slabs at a cutoff of 570 eV with the Γ point. rev-vdW-DF2, RPBE-D3, HSE06-D3 and ωB97M-V are self-consistent single points on those structures, at 510 eV (570 for ωB97M-V). D3 is the dftd3 library's, with zero damping for RPBE and Becke–Johnson damping for HSE06. The free adsorbate is in a box, at Γ, relaxed from a conformer that the learned potential OrbMol chose. The DFT code's cutoffs are the middle of a smooth edge, and its single points have its search for lower electronic states. The slab's runs have no spin, and that with the adsorbate was tested for a magnetic state.", "slab": "The slab was cut from a glass that the learned potential PET-MAD-S 1.6 quenched from the melt, and that r²SCAN+rVV10 relaxed to zero stress. Its lower part is held, and carries three split water molecules. That potential placed the water, and annealed the slab, and r²SCAN+rVV10 then chose among several forms. Its cell has 51 O, 12 Zn, 12 In, 12 Ga and 6 H, and one adsorbate on one side, which is 0.86 per nm².", "search": "The learned potential PET-MAD with D3 proposed poses from 80 starts and 48 further moves, and a second search proposed other sites for a product. DFT took a few steps in 19 trials, and went on to relax 13. The search was for the whole molecule, and didn't look for its reactions, whose products may lie much lower. Starts were put in contact, so a barrier may lie between the gas and a structure here.", "known_errors": "Against 25 measured energies of small molecules on bare MgO, TiO₂ and ZnO, r²SCAN+rVV10 passed our check. It missed them by 0.12 eV on average (20% of their mean), always binding too strongly, and changes between like cases by 0.08 eV (23%). The other methods' errors in the energies were 9% in rev-vdW-DF2, 17% in RPBE-D3, 24% in HSE06-D3 and 19% in ωB97M-V. None of those adsorbates had Zn, so this case counts as unchecked. In 76 adsorptions of molecules on silicon and, less often, its oxide and nitride, mostly weak ones, the mean differences from our values corrected to CCSD(T) were 8% (0.05 eV) for r²SCAN+rVV10, 10% for rev-vdW-DF2, 12% for ωB97M-V, 15% for RPBE-D3 and 17% for HSE06-D3. In 70 random cases, two searches that were at least as thorough as this one differed by over 0.05 eV in five (by up to 1.2 eV, or about 50%), and in a sixth only one of them found a minimum with the molecule whole. So a lower structure is missed in a few per cent or more. In 25 cases, 1.3 to 2 times the area moved the energy by 0.02 eV on average (1%), and 0.19 at most. In 27 cases on nine crystalline faces, a slab half as thick again moved it by 0.01 eV on average (1%) and 0.08 at most, but on rutile TiO₂(110) the thickness moved it by up to 0.3 eV (12%). ", "notes": ["This is one patch of 1.2 nm² of one glass, whose sites differ from each other and from other patches'."], "adsorption_energy_eV": {"r²SCAN+rVV10": -1.34, "rev-vdW-DF2": -0.97, "RPBE-D3": -0.99, "HSE06-D3": -1.27, "ωB97M-V": -1.24}, "agreement": "The 5 functionals agree on the sign. They span 0.37 eV, or 28% of r²SCAN+rVV10's value.", "lower_product_from_another_start": {"about": "So in r²SCAN+rVV10 the whole adsorbate is at best metastable. The barrier to this wasn't calculated and may be high, and other products may lie lower.", "binding": "It is split into CH3Zn (bonded to the surface's O) and CH3 (bonded to the surface's In). Within the adsorbate 1 Zn–C bond opened. Within the slab 1 In–O bond opened and 1 Zn–O bond formed.", "energy_from_the_same_zero_eV": {"r²SCAN+rVV10": -2.53, "rev-vdW-DF2": -2.18, "RPBE-D3": -2.11, "HSE06-D3": -2.53, "ωB97M-V": -2.49}}, "log10_of_the_desorption_rate_per_s": {"about": "Only an estimate, which takes the binding energy for the barrier. Its prefactor of 1e16 per second is assumed, and could be off by two or three powers of ten. Each 0.1 eV of error in the energy is about another, and r²SCAN+rVV10 mostly binds too strongly, so the true rate is probably higher, and may lie outside the range. A reaction may come first.", "150 °C": {"r²SCAN+rVV10": 0, "range_over_the_functionals": [0, 4]}, "300 °C": {"r²SCAN+rVV10": 4, "range_over_the_functionals": [4, 7]}}, "in_r²SCAN+rVV10": {"geometry": {"about": "A bond here is a distance within 0.4 Å of the sum of two covalent radii, or 0.3 Å with H.", "binding": "1 of its C is bonded to 1 Zn of the surface; its Zn is bonded to 1 O and 1 Zn of the surface.", "bonds_to_the_surface": {"adsorbate C (which had bonds to 3 H and 1 Zn) to surface Zn (which had bonds to 3 O)": {"ang": [2.13], "bond_index_ICOBI": [0.31]}, "adsorbate Zn (which had bonds to 2 C) to surface O (which had bonds to 2 Ga)": {"ang": [2.08], "bond_index_ICOBI": [0.14]}, "adsorbate Zn (which had bonds to 2 C) to surface Zn (which had bonds to 3 O)": {"ang": [2.66], "bond_index_ICOBI": [0.04]}}, "height_of_its_lowest_C_over_the_outermost_O_ang": 0.46, "its_most_changed_bonds_free_and_adsorbed_ang": {"Zn–C": [[1.914, 2.095], [1.914, 1.934]]}, "angles_free_and_adsorbed_deg": {"at its bonded Zn": [[180.0], [144.9]]}, "largest_move_in_the_slab_but_for_H_ang": {"Zn": 0.49}, "shortest_distance_to_its_periodic_images_ang": 5.62}, "parts_of_the_energy_eV": {"straining_the_slab": 0.59, "straining_the_adsorbate": 1.07, "between_its_periodic_images_without_the_slab": 0.0, "joining_the_two_in_those_shapes": -3.0}, "rVV10's_term_within_the_whole_eV": -0.29, "bader_charges_e": {"net_on_the_adsorbate's_atoms": 0.17, "at_its_closest_bonds_before_and_after": {"adsorbate C (which had bonds to 3 H and 1 Zn)": [-0.37, -0.49], "surface O (which had bonds to 2 Ga)": [-1.22, -1.26], "adsorbate Zn (which had bonds to 2 C)": [0.8, 0.95], "surface Zn (which had bonds to 3 O)": [1.28, 1.23]}}, "dipole_of_the_free_adsorbate_debye": 0.0, "shift_of_the_vacuum_level_on_adsorption_eV": -0.54, "structure": {"about": "In Å, from the slab's nearest atom, with z along the outward normal.", "cell_ang": [[10.829, 0.0, 0.0], [0.318, 10.751, 0.0], [0.0, 0.0, 32.0]], "adsorbate": ["Zn 0.34 1.84 0.91", "C 2.41 2.12 0.83", "H 3.20 2.85 0.58", "H 2.86 1.12 0.82", "H 2.24 2.39 1.89", "C -1.33 2.54 1.59", "H -2.15 1.87 1.34", "H -1.30 2.63 2.68", "H -1.53 3.52 1.17"], "nearest_atoms_of_the_slab": ["O 0.00 0.00 0.00", "Zn 1.80 2.76 -1.11", "Zn 4.05 -0.03 -1.22", "O 2.88 -1.24 -0.49", "Ga -0.53 0.82 -1.61", "O -0.04 2.55 -1.84", "O 3.08 1.48 -2.15", "O 2.08 4.59 -1.62", "Zn 5.10 2.30 -2.00", "O 4.90 4.14 -1.95", "Ga 1.06 -1.25 -0.89", "O -3.37 5.98 -0.57", "O 5.77 0.64 -1.33", "O 4.04 6.49 0.37"]}}, "orbital_levels_from_the_vacuum_eV": {"about": "A thin slab's edges differ from a thick crystal's, and may be those of either face. An empty level within 1.2 eV of the vacuum is left out.", "r²SCAN+rVV10": {"clean_slab_over_the_whole_zone": {"highest_filled": -7.22, "lowest_empty": -5.28}, "free_adsorbate": {"highest_filled": -6.28}, "with_the_adsorbate_on_the_mesh": {"highest_filled": -6.62, "lowest_empty": -4.71, "shares_of_those_on_the_adsorbate": [0.77, 0.02]}}, "HSE06": {"clean_slab_over_the_whole_zone": {"highest_filled": -8.01, "lowest_empty": -4.99}, "free_adsorbate": {"highest_filled": -6.83}, "with_the_adsorbate_on_the_mesh": {"highest_filled": -7.19, "lowest_empty": -4.44, "shares_of_those_on_the_adsorbate": [0.86, 0.01]}}}, "runs_below": "They are those on the slab with its adsorbate, and any that ran out of memory. The references' had like inputs, and are left out with their warnings. The first steps were stopped after six on purpose, which the DFT code can call a failure.", "run_times": ["search for poses with the learned potential PET-MAD-S 1.6.0 and D3 (102 atoms): 1,105 s on 16 vCPUs (Intel Xeon).", "r²SCAN+rVV10 first steps from several poses in the DFT code, 6 runs (102 atoms): 162 to 583 s each on 8 vCPUs (AMD EPYC, Intel Xeon).", "r²SCAN+rVV10 relaxation, 12 runs (102 atoms): 174 to 706 s each on 8 vCPUs (AMD EPYC, Intel Xeon).", "relaxations with a learned potential, and not DFT (102 atoms): 22 s on one shared H100.", "r²SCAN+rVV10 single point, 2 runs (102 atoms): 150 to 288 s each on 8 vCPUs (Intel Xeon).", "rev-vdW-DF2 and RPBE single points, 2 runs (102 atoms): 37 to 39 s each on 8 vCPUs (AMD EPYC).", "HSE06 single point, 2 runs (102 atoms): 274 to 289 s each on 8 vCPUs (AMD EPYC).", "ωB97M-V single point, 2 runs (102 atoms): 849 to 1,691 s each on 8 vCPUs (AMD EPYC, Intel Xeon)."]}